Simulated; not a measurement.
{"title": "H₂(g) → H* + H*, at an adatom and the nearest rest atom (bare Ga and bare N) on GaN(000-1)-2×2 with Ga adatoms", "sort": "dissociative adsorption", "process": "epitaxy on GaN from the vapour, or its doping, pretreatment or contamination", "equation": "H₂(g) → H* + H*", "surface": "GaN(000-1)-2×2 with Ga adatoms: the face that ends in N, with one adatom over a hollow and one rest atom in each 2×2 unit. It is clean. The site is an adatom and the nearest rest atom (Ga and N), which are bare. In the equation, * marks a group on the surface.", "molecules": ["hydrogen"], "series": [{"series": "dissociative adsorption, as the face changes (reaction: H₂(g) → H* + H*; crystal: GaN; cover of the other sites: none)", "what_changes": "the face", "here": "(000-1)-2×2 with metal adatoms, at an adatom and the nearest rest atom (bare Ga and bare N)"}, {"series": "dissociative adsorption, as the reaction changes (crystal: GaN; face: (000-1)-2×2 with metal adatoms; cover of the other sites: none; at an adatom and the nearest rest atom (bare Ga and bare N))", "what_changes": "the reaction", "here": "H₂(g) → H* + H*"}, {"series": "dissociative adsorption, as the crystal changes (reaction: H₂(g) → H* + H*; face: (000-1)-2×2 with metal adatoms; cover of the other sites: none; site: an adatom and the nearest rest atom)", "what_changes": "the crystal", "here": "GaN, at an adatom and the nearest rest atom (bare Ga and bare N)"}], "method": {"slab": "The slab has 8 atomic layers, and was built at the bulk's r²SCAN+rVV10 lattice constants. Its lowest two layers are held, as is the underside's ending of H on three dangling bonds in four and NH₃ on the fourth. The top's reconstruction and cover were chosen, and weren't tested against others. For this record DFT relaxed all but the 45 held atoms of the slab's 120 (Ga₅₁N₅₁H₁₈), in a periodic cell of 11.01 by 11.01 Å at 120° (1.05 nm²) that is 27.5 Å high.", "dft": "Plane-wave PAW DFT in our DFT code, with a cutoff of 510 eV (around which the plane waves fade out), a 2×2 mesh of k-points shifted from Γ by 0.5 and 0.5 of a step, Gaussian smearing of 0.02 eV and a dipole correction. Each gas is one molecule in a box, at the same cutoff. Structures were converged on r²SCAN+rVV10's own forces, to 0.03 eV/Å unless a doubt says otherwise, by our optimiser, in which a learned potential only chooses the next point. Each energy is then a single point with a search for lower electronic states, magnetic ones included. The values in HSE06-D3(BJ), rev-vdW-DF2 and RPBE are such single points on r²SCAN+rVV10's structures, and not those methods' own minima or saddles. RPBE has no dispersion term, so can put a state that dispersion binds, as it does a large adsorbed molecule, far too high.", "search": "Paths were searched with the potential PET-MAD (PET-MAD-S 1.6, learned from r²SCAN without spin), with D3(BJ) added. From 2 choices of reacting atoms it relaxed 95 poses with the bonds half made, tried to climb from 1 of them to saddles, and drove the bonds from 10 other starts, and found 11 paths, repeats included. The choices were of these sorts: H goes to the Ga adatom and H to the N rest atom; H goes to the N rest atom and H to the Ga adatom. 2 of the lowest paths were then tried in DFT. The record gives one that runs downhill from the gas if there is one, and otherwise the lowest, preferring those without side reactions. Each saddle has a negative curvature in DFT, and was followed down on both sides. A lower path, or another reaction altogether, may exist. Any barrier between the gas and the path's start wasn't searched for in DFT.", "zero_point_terms": "They are harmonic, from the vibrations of 10 atoms at and around the reacting bonds, with all the others held. Each is for r²SCAN+rVV10's own states, and needn't suit a method whose value is between others.", "warnings": "The optimiser's points go through the program's interface for dynamics, which can warn of a trajectory's energy whenever the search jumps to an unrelated structure. A real change of electronic state at a given structure shows against its single point, and is then listed as a doubt."}, "known_errors": ["This sort of step missed our check against measurements. Against 3 measured activation energies of hydrides' and HCl's sticking on Si(001) and Ge(001), with zero-point terms added and the lowest of our mechanisms for each, r²SCAN+rVV10 was off by 0.33 eV on average (98% of their mean size), and too low in each. On the same structures the error was 0.26 eV (77%) in HSE06-D3(BJ), 0.21 eV (62%) in rev-vdW-DF2, 0.19 eV (57%) in RPBE. An apparent activation energy of sticking is only a rough measure of the saddle's energy from the gas.", "In 94 random steps of this kind, a second search with two to four times the tries found a path more than 0.1 eV lower, or one with no barrier, in 6, where barriers averaged 1.0 eV. Six slower ones hadn't ended, and neither search can find a mechanism that wasn't among its routes.", "On our structures, mostly of non-metals, VASP's single points repeated 133 of r²SCAN+rVV10's barriers to 0.008 eV on average (1% of their mean size), and 159 reaction energies to 0.012 eV (1%). A finer k-mesh moved such values by under 0.01 eV on average (under 1%), and by 0.17 eV at most.", "Energies are electronic ones, extrapolated to no smearing, with no zero-point, thermal or entropy terms and no spin–orbit coupling. They hold for this slab and coverage, and the slab's size wasn't varied for this case."], "reacting_bonds": {"site_and_mechanism": "H goes to the N rest atom and H to the Ga adatom", "bonds_to_form": ["H121–N4", "H122–Ga119"], "bonds_to_break": ["H121–H122"]}, "outcome": "One saddle was found on the path.", "values": [{"quantity": "barrier", "definition": "The energy of the saddle less that of the path's start.", "eV": {"r²SCAN+rVV10": 0.3, "HSE06-D3(BJ)": 0.31, "rev-vdW-DF2": 0.29, "RPBE": 0.39}, "agreement": "The slab's 3 methods with dispersion span 0.02 eV, or 7% of r²SCAN+rVV10's value.", "zero_point_term_to_add_eV": {"r²SCAN+rVV10": -0.01}}, {"quantity": "saddle's energy from the gas", "definition": "The energy of the saddle less that of the reactants apart. It's negative where the saddle lies below the gas's level.", "eV": {"r²SCAN+rVV10": 0.2, "HSE06-D3(BJ)": 0.17, "rev-vdW-DF2": 0.2, "RPBE": 0.4}, "agreement": "The slab's 3 methods with dispersion agree on the sign, and span 0.03 eV, or 15% of r²SCAN+rVV10's value. RPBE, without dispersion, has the same sign as r²SCAN+rVV10.", "zero_point_term_to_add_eV": {"r²SCAN+rVV10": 0.07}}, {"quantity": "reverse barrier", "definition": "The energy of the saddle less that of the path's end.", "eV": {"r²SCAN+rVV10": 3.07, "HSE06-D3(BJ)": 3.24, "rev-vdW-DF2": 2.81, "RPBE": 2.93}, "agreement": "The slab's 3 methods with dispersion span 0.43 eV, or 14% of r²SCAN+rVV10's value.", "zero_point_term_to_add_eV": {"r²SCAN+rVV10": -0.17}}, {"quantity": "adsorption energy", "definition": "The energy of the path's start less that of the reactants apart. It's negative where the gas binds, before it reacts. Only places near the reacting sites were searched.", "eV": {"r²SCAN+rVV10": -0.1, "HSE06-D3(BJ)": -0.14, "rev-vdW-DF2": -0.09, "RPBE": 0.01}, "agreement": "The slab's 3 methods with dispersion agree on the sign, and span 0.05 eV.", "zero_point_term_to_add_eV": {"r²SCAN+rVV10": 0.08}}, {"quantity": "reaction energy", "definition": "The energy of the path's end less that of the reactants apart. It's negative where the step releases energy. The product is the minimum in which this path ends, and may not be the lowest.", "eV": {"r²SCAN+rVV10": -2.86, "HSE06-D3(BJ)": -3.08, "rev-vdW-DF2": -2.61, "RPBE": -2.53}, "agreement": "The slab's 3 methods with dispersion agree on the sign, and span 0.47 eV, or 16% of r²SCAN+rVV10's value. RPBE, without dispersion, has the same sign as r²SCAN+rVV10.", "zero_point_term_to_add_eV": {"r²SCAN+rVV10": 0.24}}], "rate_constants": {"about": "log₁₀ of rates in s⁻¹ over one saddle at one site, by harmonic transition-state theory. Each takes its method's energies, and r²SCAN+rVV10's quantum vibrations of the atoms that the zero-point terms cover, with those under 50 cm⁻¹ raised to that. The spread is that of the methods with dispersion. It isn't the whole error, since tunnelling, other paths, anharmonic motion and the other atoms' entropy are left out. None is given where a barrier is too low for the theory, or from a molecule that the method binds by under 3kT. They haven't been checked against measurements, and aren't rates of growth or etching.", "tables": [{"of": "From the gas over the saddle. It's for a free site and an ideal gas at 1 Torr, and holds while adsorbed molecules mostly desorb again. None is given where they would mostly fill the site.", "rates": [{"celsius": 700, "log10_per_second": {"r²SCAN+rVV10": 2.5, "HSE06-D3(BJ)": 2.6, "rev-vdW-DF2": 2.5, "RPBE": 1.4}, "spread_in_decades": 0.1}, {"celsius": 900, "log10_per_second": {"r²SCAN+rVV10": 2.7, "HSE06-D3(BJ)": 2.8, "rev-vdW-DF2": 2.7, "RPBE": 1.8}, "spread_in_decades": 0.1}, {"celsius": 1100, "log10_per_second": {"r²SCAN+rVV10": 2.9, "HSE06-D3(BJ)": 3.0, "rev-vdW-DF2": 2.9, "RPBE": 2.1}, "spread_in_decades": 0.1}]}, {"of": "Backwards from the path's end over the saddle.", "rates": [{"celsius": 700, "log10_per_second": {"r²SCAN+rVV10": -2.0, "HSE06-D3(BJ)": -2.9, "rev-vdW-DF2": -0.7, "RPBE": -1.3}, "spread_in_decades": 2.2}, {"celsius": 900, "log10_per_second": {"r²SCAN+rVV10": 0.6, "HSE06-D3(BJ)": -0.2, "rev-vdW-DF2": 1.7, "RPBE": 1.2}, "spread_in_decades": 1.9}, {"celsius": 1100, "log10_per_second": {"r²SCAN+rVV10": 2.5, "HSE06-D3(BJ)": 1.8, "rev-vdW-DF2": 3.4, "RPBE": 3.0}, "spread_in_decades": 1.6}]}]}, "states": {"about": "All of these are r²SCAN+rVV10's, unless a key names another method. An atom's number is its place in the cell, and a bonded neighbour is any atom within about 1.3 times the sum of the covalent radii, which at a saddle can be a mere contact. Energies count from the surface before the step, with any arriving gas far away. An imaginary wavenumber is from DFT's curvature along a direction that the optimiser's model gave, so its size is a lower limit. Stiff vibrations are the harmonic ones above 1300 cm⁻¹, of the atoms around the reacting bonds alone. A slab's gap and edges are those of the whole thin slab at its k-points, surface states and underside included, so they aren't the material's own. Those points omit Γ, so they can overstate even the slab's gap, and serve only to compare states. Where a molecule has no bound empty level, its LUMO is a state of its box. The dipole is the whole cell's, and is positive where its positive end is on top.", "in_order": [{"state": "the surface before the step", "is": "a minimum", "bonded_neighbours_Å": {"N4": "Ga16 1.85, Ga13 1.85, Ga18 1.85", "Ga119": "N5 1.95, N8 1.95, N10 1.95"}, "bader_charges_e": {"N4": -1.61, "Ga119": 1.39}, "gap_eV": {"r²SCAN+rVV10": 1.23, "HSE06-D3(BJ)": 1.93}, "band_edges_from_the_vacuum_eV": {"r²SCAN+rVV10": {"highest_filled": -5.01, "lowest_empty": -3.78}, "HSE06-D3(BJ)": {"highest_filled": -5.23, "lowest_empty": -3.3}}, "dipole_e_Å": -0.21}, {"state": "the arriving gas", "is": "a molecule of H₂", "lengths_Å": {"H121–H122": 0.74}, "stiff_vibrations_per_cm": [4431], "bonded_neighbours_Å": {"H121": "H122 0.74", "H122": "H121 0.74"}, "bader_charges_e": {"H121": 0.0, "H122": 0.0}, "homo_lumo_gap_eV": {"r²SCAN+rVV10": 10.91, "HSE06-D3(BJ)": 11.48}}, {"state": "the path's start", "is": "a minimum", "energy_eV": -0.1, "lengths_Å": {"H121–N4": 2.55, "H122–Ga119": 3.29, "H121–H122": 0.75}, "stiff_vibrations_per_cm": [4260], "bonded_neighbours_Å": {"N4": "Ga16 1.85, Ga13 1.85, Ga18 1.85", "Ga119": "N8 1.95, N5 1.95, N10 1.96", "H121": "H122 0.75", "H122": "H121 0.75"}, "bader_charges_e": {"N4": -1.61, "Ga119": 1.41, "H121": 0.05, "H122": -0.07, "sum over the atoms from the gas": -0.02}, "gap_eV": {"r²SCAN+rVV10": 1.24, "HSE06-D3(BJ)": 1.95}, "dipole_e_Å": -0.22}, {"state": "the saddle", "is": "a saddle", "energy_eV": 0.2, "lengths_Å": {"H121–N4": 1.56, "H122–Ga119": 2.08, "H121–H122": 0.92}, "angles_deg": {"H122–H121–N4": 163, "H121–H122–Ga119": 113}, "imaginary_wavenumber_per_cm": 719, "stiff_vibrations_per_cm": [1315, 1849], "bonded_neighbours_Å": {"N4": "Ga18 1.89, Ga13 1.89, Ga16 1.89", "Ga119": "N5 1.97, N8 1.97, N10 2.10", "H121": "H122 0.92", "H122": "H121 0.92"}, "bader_charges_e": {"N4": -1.52, "Ga119": 1.41, "H121": 0.25, "H122": -0.3, "sum over the atoms from the gas": -0.05}, "gap_eV": {"r²SCAN+rVV10": 1.17, "HSE06-D3(BJ)": 1.9}, "dipole_e_Å": -0.25}, {"state": "the path's end", "is": "a minimum", "energy_eV": -2.86, "lengths_Å": {"H121–N4": 1.02, "H122–Ga119": 1.53, "H121–H122": 4.1}, "stiff_vibrations_per_cm": [2015, 3472], "bonded_neighbours_Å": {"N4": "H121 1.02, Ga16 1.92, Ga13 1.92, Ga18 1.95", "Ga119": "H122 1.53, N10 2.03, N8 2.08, N5 2.08", "H121": "N4 1.02", "H122": "Ga119 1.53"}, "bader_charges_e": {"N4": -1.48, "Ga119": 1.47, "H121": 0.37, "H122": -0.34, "sum over the atoms from the gas": 0.03}, "gap_eV": {"r²SCAN+rVV10": 1.1, "HSE06-D3(BJ)": 1.83}, "dipole_e_Å": -0.32}]}, "structures": {"about": "Positions in Å of the reacting groups and the atoms that hold them, with the vacuum along +z. The slab is periodic in its plane, so two bonded atoms may be printed a cell apart. The minima and saddles are r²SCAN+rVV10's.", "the path's start": "N4 4.58 1.59 16.64; N5 1.90 3.28 16.72; N8 4.47 4.76 16.72; N10 1.90 6.25 16.72; Ga13 3.73 0.10 15.95; Ga16 6.30 1.59 15.95; Ga18 3.73 3.07 15.95; Ga119 2.75 4.76 17.66; H121 4.22 2.31 19.06; H122 4.06 2.58 19.75", "the saddle": "N4 4.55 1.66 16.67; N5 1.89 3.26 16.64; N8 4.49 4.75 16.64; N10 1.93 6.19 16.79; Ga13 3.72 0.10 15.99; Ga16 6.30 1.60 15.99; Ga18 3.70 3.12 15.83; Ga119 2.86 4.57 17.74; H121 4.15 2.35 18.01; H122 3.80 2.94 18.62", "the path's end": "N4 4.58 1.60 16.56; N5 1.91 3.29 16.76; N8 4.45 4.76 16.76; N10 1.90 6.23 16.75; Ga13 3.69 0.04 15.91; Ga16 6.38 1.59 15.91; Ga18 3.66 3.20 15.94; Ga119 2.73 4.80 17.92; H121 4.58 1.60 17.58; H122 2.76 4.76 19.46"}, "run_times": ["relaxations with the learned potential PET-MAD and D3(BJ) (120 atoms): 26 s on 8 vCPUs (Intel Xeon).", "search for the step's paths with the learned potential PET-MAD and D3(BJ) (122 atoms): 461 s on 16 vCPUs (Intel Xeon).", "r²SCAN+rVV10 relaxation in our DFT code, with the learned potential PET-MAD choosing the steps, 2 runs (120 to 122 atoms): 55 to 61 s each on 16 vCPUs (AMD EPYC).", "r²SCAN+rVV10 single point in our DFT code, with a search for lower electronic states, 5 runs (120 to 122 atoms): 145 to 624 s each on 16 vCPUs (AMD EPYC, AMD EPYC 9755, Intel Xeon).", "r²SCAN+rVV10 relaxation of a molecule in our DFT code, with the learned potential PET-MAD choosing the steps (2 atoms): 15 s on 8 vCPUs (AMD EPYC).", "r²SCAN+rVV10 single point of a molecule in our DFT code, with a search for lower electronic states (2 atoms): 18 s on 8 vCPUs (AMD EPYC).", "r²SCAN+rVV10 search for saddles and their ends in our DFT code, with the learned potential PET-MAD choosing the steps (122 atoms): 2,229 s on 16 vCPUs (Intel Xeon).", "rev-vdW-DF2 single point of a molecule in our DFT code, with a search for lower electronic states (2 atoms): 9 s on 8 vCPUs (AMD EPYC).", "RPBE single point of a molecule in our DFT code, with a search for lower electronic states (2 atoms): 6 s on 8 vCPUs (AMD EPYC).", "HSE06-D3(BJ) single point of a molecule in our DFT code, with a search for lower electronic states (2 atoms): 9 s on 8 vCPUs (AMD EPYC).", "rev-vdW-DF2 single point in our DFT code, with a search for lower electronic states (120 atoms): 91 s on 16 vCPUs (AMD EPYC).", "RPBE single point in our DFT code, with a search for lower electronic states (120 atoms): 56 s on 16 vCPUs (AMD EPYC).", "HSE06-D3(BJ) single point in our DFT code, with a search for lower electronic states (120 atoms): 28 s on one H200.", "rev-vdW-DF2 single points on 3 structures in our DFT code, with a search for lower electronic states (122 atoms): 1,103 s on 16 vCPUs (Intel Xeon).", "RPBE single points on 3 structures in our DFT code, with a search for lower electronic states (122 atoms): 573 s on 16 vCPUs (AMD EPYC 9755).", "HSE06-D3(BJ) single points on 3 structures in our DFT code, with a search for lower electronic states (122 atoms): 2,122 s on 16 vCPUs (AMD EPYC).", "r²SCAN+rVV10 force constants by finite differences in our DFT code, 4 runs (120 to 122 atoms): 794 to 1,573 s each on 16 vCPUs (AMD EPYC, AMD EPYC 9755, Intel Xeon, Intel Xeon 6975P-C).", "r²SCAN+rVV10 force constants by finite differences in our DFT code (2 atoms): 22 s on 8 vCPUs (AMD EPYC)."]}